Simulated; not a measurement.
{"material": "Pb(111) on KBr(001) (rock salt structure)", "family": "metal films on oxides and halides", "design": {"metal": "Pb(111)", "substrate": "KBr(001)"}, "interface": "Pb(111) on KBr(001) (rock salt structure)", "metal_structure": "fcc", "model": "A clean film on a clean face, at 0 K. It is strained to a common cell with at least six of its atoms to a layer, and never to a smaller one or a multiple of that, even where the two lattices match, so it usually meets the face at many different sites. The work of adhesion is the work to part them, or twice the metal's surface energy if that is less. The contact angle follows from it by the Young–Dupré equation.", "method": "r²SCAN+rVV10 with PAW, in the DFT code. The learned potential PET-MAD searched for the face's reconstruction and the film's placing, and DFT relaxed the lowest that it found, with the ceramic's lower half held and the film's outer layers rigid. There is no dipole correction. Each material's crystal, the ceramic's surface energy and the metal's were calculated once beforehand, and aren't among this design's timed runs. The crystals are from the DFT code, and a surface energy whose method isn't given above is from the DFT code.", "check_against_measurements": {"summary": "The work of adhesion was compared with published wetting, mostly read at second hand (Harding 1970, Ogino 1973, Li 1992, Gladkikh 2015, and others). Nearly all is of liquid drops, whose works were divided by 0.78, the median ratio of the liquids' measured tensions to the calculated surface energies. On 46 pairs, changes were 0.73 J/m² off, against 0.84 for predicting none, but changes of substrate alone were no better than predicting none, and Fe, Co and Ni on silica came out about 1 J/m² too low. So the least change is supported only for a change of metal. A single contact angle, fitted to all pairs, does better, at 0.60. Pairs that reacted in the laboratory were left out, though some are allowed here, such as Ti on MgO. The angle was not scored, and the height and the barrier are unchecked. Three pairs that were found later, on Y₂O₃ and BaTiO₃, were missed by 0.4 to 0.6 J/m², and leave those figures nearly as they are. Only 16 of the listed crystals were compared, so the rest are unchecked, as are films of Sb, Bi and compounds.", "properties": {"work of adhesion": {"bar": "missed, with an error in a change of 0.73 J/m² where at most 0.45 was allowed, and 73% of signs right where 80% were needed", "least_change_taken_as_resolved": "0.8 J/m²"}}, "failed": {"a work of adhesion's change between two substrates": "an error in a change of 0.68 J/m², against a bar of 0.45 and 0.60 for predicting no change"}}, "work_of_adhesion_J_per_m2": 0.25, "work_to_part_J_per_m2": 0.25, "work_to_part_before_sides_relax_J_per_m2": 0.25, "work_to_part_by_PET_MAD_J_per_m2": 0.1, "given_back_as_sides_relax_J_per_m2": {"film": 0.0, "ceramic": 0.0}, "contact_angle_degrees": 118, "metal_surface_energy_J_per_m2": 0.47, "ceramic_surface_energy_mean_of_both_faces_J_per_m2": 0.19, "first_layer_above_highest_ceramic_atom_angstrom": 3.6, "first_layer_to_nearest_ceramic_atom": {"Pb–Br": {"least_angstrom": 3.55, "mean_angstrom": 4.06, "film_atoms": 12, "film_atoms_near_the_least": 5, "near_means_within_angstrom": 0.35}, "Pb–K": {"least_angstrom": 3.77, "mean_angstrom": 4.08, "film_atoms": 12, "film_atoms_near_the_least": 8, "near_means_within_angstrom": 0.35}}, "in_the_top_angstrom_of_a_cell_of_the_bare_face": "1 Br and 1 K", "area_angstrom2": 128.2, "film_principal_strains": [0.0375, -0.0312], "angle_as_laid_between_film_shortest_in_plane_bond_and_face_shortest_repeat_degrees": 0.0, "k_mesh": [3, 2, 1], "electron_barrier_with_HSE06_edges_eV": 2.53, "ceramic_HSE06_gap_on_its_mesh_eV": 5.69, "barrier_range_over_the_middle_atoms_eV": 0.05, "barrier_definition": "The bulk's HSE06 conduction edge, lined up on the electrostatic potential at the slab's middle atoms, less the slab's r²SCAN+rVV10 Fermi level. The range is the span of those atoms' line-ups. That span is between single sites of a thin, relaxed slab, and isn't the mean's error. In 173 test designs the innermost atoms alone moved the mean by at most about 0.25 eV.", "crystals": ["KBr is indexed in Fm-3m, with a = 6.537 Å, as DFT relaxed it. It started from the Crystallography Open Database's entry 9008650, which PET-MAD relaxed first."], "structure_relaxed_by_PET_MAD": {"cell_angstrom": [[4.622, 9.244, 0.0], [-9.244, 9.244, 0.0], [0.0, 0.0, 30.037]], "elements": ["Br", "Br", "Br", "Br", "Br", "Br", "K", "K", "K", "K", "K", "K", "Br", "Br", "Br", "Br", "Br", "Br", "K", "K", "K", "K", "K", "K", "Br", "Br", "Br", "Br", "Br", "Br", "K", "K", "K", "K", "K", "K", "Pb", "Pb", "Pb", "Pb", "Pb", "Pb", "Pb", "Pb", "Pb", "Pb", "Pb", "Pb", "Pb", "Pb", "Pb", "Pb", "Pb", "Pb", "Pb", "Pb", "Pb", "Pb", "Pb", "Pb", "Pb", "Pb", "Pb", "Pb", "Pb", "Pb", "Pb", "Pb", "Pb", "Pb", "Pb", "Pb", "Pb", "Pb", "Pb", "Pb", "Pb", "Pb", "Pb", "Pb", "Pb", "Pb", "Pb", "Pb"], "positions_angstrom": [[-2.311, 6.929, 5.5], [-2.311, 11.551, 5.5], [-2.311, 16.173, 5.5], [-6.933, 11.551, 5.5], [2.312, 6.929, 5.5], [2.312, 11.551, 5.5], [0.002, 13.861, 5.517], [-4.62, 9.239, 5.517], [-4.62, 13.861, 5.517], [-4.62, 18.483, 5.517], [0.002, 4.617, 5.517], [0.002, 9.239, 5.517], [-4.622, 4.622, 8.8], [-4.622, 9.244, 8.8], [-4.622, 13.866, 8.8], [0.0, 0.0, 8.8], [0.0, 4.622, 8.8], [0.0, 9.244, 8.8], [-2.311, 6.933, 8.8], [-2.311, 11.555, 8.8], [-6.933, 6.933, 8.8], [-6.933, 11.555, 8.8], [2.311, 6.933, 8.8], [-2.311, 2.311, 8.8], [-2.316, 6.923, 12.095], [-2.333, 11.543, 12.097], [-2.331, 16.171, 12.097], [-6.937, 11.547, 12.096], [2.297, 6.938, 12.138], [2.298, 11.544, 12.094], [-4.634, 4.612, 12.084], [-4.634, 9.228, 12.083], [-4.628, 13.856, 12.06], [-9.25, 9.249, 12.069], [-0.021, 4.602, 12.066], [-0.019, 9.246, 12.066], [-1.906, 19.763, 15.808], [0.027, 16.696, 15.846], [1.945, 13.599, 15.857], [-5.375, 19.758, 15.869], [-3.441, 16.668, 15.801], [-1.532, 13.626, 15.874], [0.413, 10.507, 15.883], [-6.906, 16.67, 15.735], [-0.378, 22.849, 15.915], [1.57, 19.78, 15.823], [3.49, 16.676, 15.811], [-3.839, 22.858, 15.909], [-2.098, 21.779, 18.584], [-0.155, 18.704, 18.571], [1.767, 15.643, 18.571], [-5.566, 21.791, 18.594], [-3.625, 18.692, 18.568], [-1.712, 15.645, 18.58], [0.216, 12.551, 18.588], [-7.087, 18.693, 18.573], [-5.182, 15.636, 18.582], [-3.249, 12.546, 18.583], [3.312, 18.703, 18.578], [-4.01, 24.885, 18.581], [-2.438, 23.735, 21.677], [-0.512, 20.654, 21.677], [1.414, 17.572, 21.677], [3.34, 14.491, 21.677], [-3.979, 20.654, 21.677], [-2.053, 17.572, 21.677], [-0.127, 14.491, 21.677], [1.799, 11.409, 21.677], [-5.519, 17.572, 21.677], [-3.594, 14.491, 21.677], [-1.668, 11.409, 21.677], [0.258, 8.328, 21.677], [-2.181, 19.626, 24.537], [-0.255, 16.545, 24.537], [1.67, 13.464, 24.537], [-5.648, 19.626, 24.537], [-3.722, 16.545, 24.537], [-1.796, 13.464, 24.537], [0.13, 10.382, 24.537], [-7.189, 16.545, 24.537], [-0.641, 22.708, 24.537], [1.285, 19.626, 24.537], [3.211, 16.545, 24.537], [-4.107, 22.708, 24.537]]}, "structure_relaxed_by_DFT": {"cell_angstrom": [[4.622, 9.244, 0.0], [-9.244, 9.244, 0.0], [0.0, 0.0, 30.037]], "elements": ["Br", "Br", "Br", "Br", "Br", "Br", "K", "K", "K", "K", "K", "K", "Br", "Br", "Br", "Br", "Br", "Br", "K", "K", "K", "K", "K", "K", "Br", "Br", "Br", "Br", "Br", "Br", "K", "K", "K", "K", "K", "K", "Pb", "Pb", "Pb", "Pb", "Pb", "Pb", "Pb", "Pb", "Pb", "Pb", "Pb", "Pb", "Pb", "Pb", "Pb", "Pb", "Pb", "Pb", "Pb", "Pb", "Pb", "Pb", "Pb", "Pb", "Pb", "Pb", "Pb", "Pb", "Pb", "Pb", "Pb", "Pb", "Pb", "Pb", "Pb", "Pb", "Pb", "Pb", "Pb", "Pb", "Pb", "Pb", "Pb", "Pb", "Pb", "Pb", "Pb", "Pb"], "positions_angstrom": [[-2.311, 6.929, 5.5], [-2.311, 11.551, 5.5], [-2.311, 16.173, 5.5], [-6.933, 11.551, 5.5], [2.312, 6.929, 5.5], [2.312, 11.551, 5.5], [0.002, 13.861, 5.517], [-4.62, 9.239, 5.517], [-4.62, 13.861, 5.517], [-4.62, 18.483, 5.517], [0.002, 4.617, 5.517], [0.002, 9.239, 5.517], [-4.622, 4.622, 8.8], [-4.622, 9.244, 8.8], [-4.622, 13.866, 8.8], [0.0, 0.0, 8.8], [0.0, 4.622, 8.8], [0.0, 9.244, 8.8], [-2.311, 6.933, 8.8], [-2.311, 11.555, 8.8], [-6.933, 6.933, 8.8], [-6.933, 11.555, 8.8], [2.311, 6.933, 8.8], [-2.311, 2.311, 8.8], [-2.308, 6.934, 12.083], [-2.312, 11.552, 12.081], [-2.309, 16.176, 12.081], [-6.929, 11.557, 12.084], [2.312, 6.933, 12.08], [2.314, 11.549, 12.084], [-4.617, 4.618, 12.063], [-4.624, 9.245, 12.057], [-4.609, 13.864, 12.041], [-9.236, 9.246, 12.054], [-0.012, 4.616, 12.045], [-0.001, 9.246, 12.045], [-1.986, 19.691, 15.646], [-0.072, 16.624, 15.678], [1.861, 13.542, 15.698], [-5.456, 19.704, 15.708], [-3.538, 16.614, 15.644], [-1.624, 13.547, 15.712], [0.331, 10.457, 15.723], [-7.004, 16.621, 15.604], [-0.464, 22.779, 15.77], [1.487, 19.7, 15.666], [3.397, 16.617, 15.643], [-3.915, 22.791, 15.762], [-2.154, 21.724, 18.432], [-0.216, 18.652, 18.387], [1.686, 15.599, 18.4], [-5.624, 21.748, 18.422], [-3.687, 18.647, 18.39], [-1.785, 15.599, 18.404], [0.155, 12.514, 18.411], [-7.152, 18.651, 18.406], [-5.251, 15.601, 18.416], [-3.307, 12.49, 18.422], [3.251, 18.654, 18.399], [-4.093, 24.849, 18.415], [-2.361, 23.792, 21.367], [-0.435, 20.71, 21.367], [1.491, 17.629, 21.367], [3.416, 14.548, 21.367], [-3.902, 20.71, 21.367], [-1.976, 17.629, 21.367], [-0.05, 14.548, 21.367], [1.876, 11.466, 21.367], [-5.442, 17.629, 21.367], [-3.517, 14.548, 21.367], [-1.591, 11.466, 21.367], [0.335, 8.385, 21.367], [-2.104, 19.683, 24.227], [-0.178, 16.602, 24.227], [1.747, 13.52, 24.227], [-5.571, 19.683, 24.227], [-3.645, 16.602, 24.227], [-1.719, 13.52, 24.227], [0.207, 10.439, 24.227], [-7.112, 16.602, 24.227], [-0.564, 22.764, 24.227], [1.362, 19.683, 24.227], [3.288, 16.602, 24.227], [-4.03, 22.764, 24.227]]}, "run_times": ["search of a film's placings with PET-MAD (84 atoms): 45 s on 16 vCPUs (AMD EPYC).", "r²SCAN+rVV10 relaxation of a slab, 5 runs (36 to 84 atoms): 27 to 110 s each on 16 vCPUs (AMD EPYC, Intel Xeon).", "r²SCAN+rVV10 relaxation of a joined cell (84 atoms): 187 s on 16 vCPUs (AMD EPYC).", "r²SCAN+rVV10 relaxation of a bare slab, 2 runs (36 atoms): 22 to 48 s each on 16 vCPUs (AMD EPYC, Intel Xeon).", "r²SCAN+rVV10 relaxation of a bare film in the DFT code, 2 runs (48 atoms): 129 to 176 s each on 16 vCPUs (Intel Xeon).", "r²SCAN+rVV10 single point of a crystal (2 atoms): 8 s on 16 vCPUs (Intel Xeon).", "HSE06 single point of a crystal (2 atoms): 5 s on 16 vCPUs (Intel Xeon).", "r²SCAN+rVV10 single point of a joined cell (84 atoms): 124 s on 16 vCPUs (Intel Xeon)."]}